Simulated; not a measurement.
{"formula": "Bi2Te2Se", "space_group": "R-3m", "property": "refractive index and optical absorption", "method": {"name": "r²SCAN with spin–orbit coupling, by independent particles, without excitons, local fields or phonons", "program": "dft"}, "notes": ["Optical spectrum by independent particles, in the DFT code with r²SCAN and spin–orbit coupling, on the structure that r²SCAN+rVV10 relaxed, without excitons, local fields or phonons. Each transition is smeared by 0.1 eV, which limits how well an onset is placed.", "Local fields would lower the index and the absorption most for light polarised perpendicular to its layers.", "The remaining notes are on the crystal's structure and ground state.", "The ground state's two gaps alone don't show whether spin–orbit coupling has inverted the bands.", "Without spin–orbit coupling, the gap in r²SCAN+rVV10 of a compound of Pb, Bi or Po can be far wider than the real one, as it is in PbTe and Bi₂Te₃.", "With spin–orbit coupling a gap in r²SCAN+rVV10 is usually too narrow, unless the bands are inverted, so it needn't be nearer the real one than the gap without."], "caution": "Some of these results are doubtful; see the notes after them.", "values": {"refractive_index_at_589_nm": null, "onset_of_direct_absorption_at_1_per_μm_eV": null}, "structure": {"cell": {"a": 4.302, "c": 30.935}, "sites": [["Bi", "6c", 0, 0, 0.3931], ["Te", "6c", 0, 0, 0.2168], ["Se", "3a", 0, 0, 0]], "relaxed_in": "r²SCAN+rVV10", "starting_structure": "a calculated one from the Materials Project"}, "ground_state": {"method": "r²SCAN+rVV10", "program": "dft", "energy_above_hull_meV_per_atom": 0, "magnetic_order": "none"}, "notes_on_the_results": {"notes": ["Since the spectrum couldn't be moved to HSE06's gap, none of the figures in these notes is given as a value.", "The coupling has inverted r²SCAN's bands, as their symmetry shows, so the gap has closed and opened again. A shift would move such a gap the wrong way. So the spectrum isn't moved to HSE06's gap. r²SCAN's least direct gap is 0.25 eV with the coupling and 0.57 without, and its band gap 0.23 and 0.57.", "Averaged over polarisations, absorption reaches 1 per μm (10⁴ cm⁻¹) at 0.25 eV, which is 0.02 eV above the band gap of 0.23 eV, and 10 per μm at 0.94 eV. At 589 nm (2.10 eV) it is 85 per μm.", "Some polarisation reaches 1 per μm at 0.25 eV, and at 0.38 eV all of them do, a spread of 0.13 eV. By axis, it is first reached at 0.25 eV across c and 0.38 eV along c.", "Up to 7 eV, the mean ε₂ has a peak of 36 at 2.0 eV.", "With the ions held, the mean permittivity is 33.61 in the static limit, for a long-wave index of 5.80 and a birefringence of 1.100. At 589 nm the mean refractive index is 4.65 (4.29 across c and 5.34 along c), with a birefringence of 1.053. That photon's energy lies above the direct gap, so the index there is the real part of a complex one, and can change fast with the wavelength. The mean index doesn't rise from 656 nm to 486, where it is 5.24 and 3.24, so it has no Abbe number.", "Sunlight (AM1.5G) offers 69.0 mA/cm² above the band gap of 0.23 eV, of which a film 500 nm thick on a mirror, with no reflection at its front, absorbs 68.7. With only the radiative loss of a perfect absorber with that gap, the film's efficiency would be 2.3%.", "Without the coupling, by the same functional and shift, absorption would reach 1 per μm at 1.03 eV, which is 0.46 eV above its band gap of 0.57 eV; the spread between polarisations would be 0.22 eV; at 589 nm the absorption would be 64 per μm and the index 6.40; the film's efficiency would be 13.7%."], "on_the_method": {"known_error": "Our tests don't cover a spectrum that fails its checks."}}, "run_times": {"this_property": ["r²SCAN single point, 2 runs (5 atoms): 3 s (64 k-points) and 6 s (338 k-points) on 4 vCPUs (AMD EPYC).", "r²SCAN single point with band energies, 2 runs (5 atoms, 147 k-points): 4 s (bands at 3 k-points) and 14 s (bands at 88 k-points) on 4 vCPUs.", "HSE06 single point with band energies (5 atoms, 100 k-points, bands at 3 k-points): 54 s on 16 vCPUs (Intel Xeon).", "r²SCAN+SOC single point with band energies (5 atoms, 100 k-points, with a search for the band edges): 2.4 min on 16 vCPUs (Intel Xeon).", "r²SCAN+SOC ground state and band symmetries (5 atoms, 6×6×6 k-mesh): 21 s on 16 vCPUs (AMD EPYC).", "r²SCAN+SOC single point with independent-particle optics (5 atoms, 432 k-points, 3,456-point k-mesh for the optics, 60 empty bands): 7.9 min on 16 vCPUs (AMD EPYC).", "r²SCAN single point with independent-particle optics (5 atoms, 432 k-points, 3,456-point k-mesh for the optics, 30 empty bands): 44 s on 16 vCPUs (AMD EPYC).", "r²SCAN single point with independent-particle optics (5 atoms, 242 k-points, 30 empty bands): 1.8 min on 4 vCPUs (AMD EPYC).", "Together these used 3.4 vCPU-hours."]}}